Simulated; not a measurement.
{"formula": "YBiFe6(BO3)8", "space_group": "P2", "property": "band gap", "method": {"name": "HSE06, without phonons or spin–orbit coupling, but for the values that name the coupling", "program": "dft", "known_error": "In our tests on 44 magnetic insulators of 3d metals, HSE06 missed the measured gap, mostly an edge of absorption, by 0.7 eV on average, and was usually too wide."}, "notes": ["Excitations within a partly filled d shell can absorb light far below this gap.", "That is with the moments along c, and is only an estimate, since a magnet's band edges may be other states in the two methods.", "The remaining notes are on the crystal's structure and ground state.", "r²SCAN+U can choose the wrong magnetic order, or give one to a crystal that really has none."], "values": {"band_gap_eV": 3.54, "gap_type": null, "least_direct_gap_eV": null, "band_gap_with_spin_orbit_eV": 3.45, "sizes_of_the_largest_moments_within_atomic_spheres_μB": {"Fe": 4.08}}, "structure": {"cell": {"a": 6.086, "b": 9.588, "c": 7.5, "beta": 112.95}, "sites": [["Y", "1a", 0, 0.0017, 0], ["Bi", "1b", 0, 0.5003, 0.5], ["Fe", "1a", 0, 0.4521, 0], ["Fe", "1b", 0, 0.9517, 0.5], ["Fe", "2e", 0.4491, 0.2744, 0.2734], ["Fe", "2e", 0.4528, 0.7767, 0.7756], ["B", "1c", 0.5, 0.0519, 0], ["B", "1c", 0.5, 0.5008, 0], ["B", "1d", 0.5, 0.0012, 0.5], ["B", "1d", 0.5, 0.5516, 0.5], ["B", "2e", 0.0513, 0.7284, 0.2234], ["B", "2e", 0.0503, 0.2226, 0.726], ["O", "1c", 0.5, 0.6446, 0], ["O", "1c", 0.5, 0.9086, 0], ["O", "1d", 0.5, 0.1448, 0.5], ["O", "1d", 0.5, 0.4088, 0.5], ["O", "2e", 0.0239, 0.0803, 0.7142], ["O", "2e", 0.0345, 0.5856, 0.2091], ["O", "2e", 0.0914, 0.2971, 0.2038], ["O", "2e", 0.0931, 0.7971, 0.7037], ["O", "2e", 0.204, 0.8066, 0.1692], ["O", "2e", 0.2091, 0.2949, 0.6723], ["O", "2e", 0.3558, 0.4287, 0.0711], ["O", "2e", 0.3569, 0.9297, 0.5727], ["O", "2e", 0.3659, 0.1176, 0.0858], ["O", "2e", 0.3745, 0.6201, 0.5908]], "relaxed_in": "r²SCAN+U (U = 2.5 eV on Fe)", "starting_structure": "a calculated one from the Materials Project"}, "ground_state": {"method": "r²SCAN+U", "program": "dft", "energy_above_hull_meV_per_atom": 15, "band_gap_eV": 2.58, "band_gap_with_spin_orbit_eV": 2.5, "magnetic_order": "antiferromagnetic"}, "notes_on_the_results": {"notes": ["Whether the gap is direct is left open, since the calculated cell, of 80 atoms, is nearly 4 copies of a smaller one, whose bands it folds together.", "The gap with spin–orbit coupling is HSE06's, less the 0.09 eV that the coupling takes from the gap in r²SCAN+U on this structure."]}, "run_times": {"this_property": ["HSE06 single point with band energies (80 atoms, 6 k-points, bands at 7 k-points, spin-polarised): 3.5 min on 32 vCPUs (Intel Xeon)."]}}